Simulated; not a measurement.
{"formula": "La2TiRh4Si3", "space_group": "P-4m2", "property": "relaxed structure and formation energy", "method": {"name": "r²SCAN", "program": "dft", "known_error": "On alloys and other crystals with few anions or none in our tests, it missed measured formation enthalpies by 0.05 eV per atom and volumes by 1.5% on average. Its competing phases and elements may have used one too. Put on one zero, their energies agreed within 0.13 meV per atom in nine of ten, but about one magnetic run in fifty ended in another state."}, "notes": ["A learned potential took the relaxation's first steps, and DFT finished it. No distortion of lower symmetry was looked for, except any that an order of spins or orbitals brings, so the crystal may be unstable against one.", "The hull is built from a list of measured and predicted phases of these elements, in the same method. Most of those were relaxed by a learned potential and then loosely by DFT, which in a few left the potential's cell as it was.", "In our tests the cohesive energies of 22 transition metals missed by 0.4 eV per atom on average, and a compound carries its elements' errors in proportion.", "The states at the Fermi level are averaged over about 0.1 eV.", "A label such as Rh1 counts that element's sites, in the structure's order.", "Our list of phases has no other structure of this formula, so none was compared."], "values": {"formation_energy_eV_per_atom": -1.056, "energy_above_hull_meV_per_atom": 0, "cohesive_energy_eV_per_atom": 5.89, "band_gap_eV": 0.0, "states_at_fermi_level_per_eV_per_atom": 0.51, "unenhanced_sommerfeld_coefficient_mJ_per_K2_per_mol_of_atoms": 1.21, "density_g_per_cm3": 7.62, "volume_Å3_per_atom": 17.9, "magnetic_order": "none", "dimensions_of_bonding": 3, "is_polar": false, "nearest_neighbours_Å": {"Rh–Si": 2.42, "Ti–Rh": 2.52, "La–Rh": 3.17}, "neighbours": {"La": "8 Rh (4 at 3.17 and 4 at 3.30 Å), 6 Si (4 at 3.21 and 2 at 3.35 Å) and 2 Ti at 3.35 Å [1 more Si at 3.83 Å]", "Ti": "4 Rh at 2.52 Å, 4 Si at 2.93 Å and 4 La at 3.35 Å [distorted cuboctahedron]", "Rh1 and Rh2": "4 Si at 2.42 Å, 4 Rh at 2.93 Å and 4 La at 3.30 Å", "Rh3": "3 Si at 2.52 Å, 2 Ti at 2.52 Å and 4 La at 3.17 Å", "Si1": "4 Rh at 2.52 Å, 4 Ti at 2.93 Å and 4 La at 3.35 Å [distorted cuboctahedron]", "Si2": "5 Rh (4 at 2.42 and 1 at 2.52 Å) and 4 La at 3.21 Å [1 more La at 3.83 Å]"}, "shortest_distances_of_other_pairs_Å": {"Si–Si": 3.86}, "lowest_mixture_of_other_formulas": [{"formula": "LaRh2Si", "space_group": "Cmcm", "share_of_atoms": 0.4, "formation_energy_eV_per_atom": -1.071, "structure_is_by_analogy": true}, {"formula": "LaRhSi", "space_group": "P2_13", "share_of_atoms": 0.3, "formation_energy_eV_per_atom": -1.054, "structure_is_from": "the Materials Project"}, {"formula": "TiRhSi", "space_group": "Pnma", "share_of_atoms": 0.3, "formation_energy_eV_per_atom": -1.026, "structure_is_from": "the Materials Project"}], "energy_above_that_mixture_meV_per_atom": -4}, "structure": {"cell": {"a": 4.146, "c": 10.414}, "sites": [["La", "2g", 0, 0.5, 0.253], ["Ti", "1a", 0, 0, 0], ["Rh", "1c", 0.5, 0.5, 0.5], ["Rh", "1d", 0, 0, 0.5], ["Rh", "2g", 0, 0.5, 0.8621], ["Si", "1b", 0.5, 0.5, 0], ["Si", "2g", 0, 0.5, 0.6205]], "relaxed_in": "r²SCAN", "before_relaxation": {"source": "a guess, made by putting other elements into another crystal's structure, and relaxing or resizing it with learned potentials", "space_group": "P-4m2", "cell": {"a": 4.144, "c": 10.375}, "sites": [["La", "2g", 0, 0.5, 0.2529], ["Ti", "1a", 0, 0, 0], ["Rh", "1c", 0.5, 0.5, 0.5], ["Rh", "1d", 0, 0, 0.5], ["Rh", "2g", 0, 0.5, 0.8667], ["Si", "1b", 0.5, 0.5, 0], ["Si", "2g", 0, 0.5, 0.6217]]}}, "notes_on_the_results": {"notes": ["The formation energy is relative to double hcp La, ω-Ti (lower in r²SCAN than its usual form), fcc Rh and diamond Si.", "The relaxed crystal is itself among the listed phases, one built by analogy with a form of La₂TiIr₄Si₃.", "No lower state came from starting with parallel or opposed spins."]}, "run_times": {"relaxation_and_ground_state": ["The learned potential PET-MAD, first guess at the structure, which DFT may not use (10 atoms): 12 s on 4 vCPUs (AMD EPYC).", "r²SCAN single point, 8 runs (10 atoms): from 12 s (200 k-points, light settings) to 26 s (196 k-points, spin-polarised, light settings) on 4 vCPUs (AMD EPYC), summing to 2.5 min.", "r²SCAN single point, 3 runs (20 atoms, spin-polarised, light settings): from 21 s (100 k-points) to 32 s (128 k-points) on 16 vCPUs (AMD EPYC), summing to 77 s.", "r²SCAN relaxation (10 atoms, 256 k-points, 5 steps): 15 s on 16 vCPUs (AMD EPYC).", "r²SCAN single point with band energies (10 atoms, 256 k-points, bands at 126 k-points): 14 s on 16 vCPUs (AMD EPYC).", "Together these used 39 vCPU-minutes."]}}